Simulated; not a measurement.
{"formula": "Ti5Ta5Si6", "space_group": "Amm2", "property": "Bader charges", "method": {"name": "r²SCAN, with Bader's analysis of the density", "program": "our DFT code", "known_error": "In our tests on over 100 crystals, our DFT code's and VASP's mean charges of an element differed by 0.01 e in the median, and by about 0.3 e at most, in perchlorates, where our DFT code's match a calculation with all the electrons."}, "notes": ["Sites are numbered by element in the order of the structure's list, and are given only where an element's atoms differ by 0.05 e or more.", "A Bader charge is not an oxidation state: in a salt it's usually smaller, and in an alloy it also counts how the atoms share the space.", "Our own script averages the atoms' charges, and gives any maximum of the density on a bond between two like atoms of a non-metal or metalloid to those atoms.", "Electrons between the atoms, as in an electride, count as an atom's unless the density has a maximum there.", "The values leave out spin–orbit coupling."], "values": {"mean_charges_e": {"Ti": 1.17, "Ta": 0.69, "Si": -1.55}, "charges_of_unlike_sites_e": {"Ti1": 1.28, "Ti2": 1.14, "Si1": -1.55, "Si2": -1.55, "Si3": -1.59, "Si4": -1.5}, "mean_basin_volumes_Å3": {"Ti": 10.1, "Ta": 16.7, "Si": 18.6}}, "structure": {"cell": {"a": 5.064, "b": 13.168, "c": 7.365}, "sites": [["Ti", "2a", 0, 0, 0], ["Ti", "8f", 0.2487, 0.166, 0.2707], ["Ta", "2b", 0.5, 0, 0.5547], ["Ta", "4d", 0, 0.128, 0.6395], ["Ta", "4e", 0.5, 0.1228, 0.8917], ["Si", "2a", 0, 0, 0.3684], ["Si", "2b", 0.5, 0, 0.1724], ["Si", "4d", 0, 0.1964, 0.9673], ["Si", "4e", 0.5, 0.2014, 0.5695]], "relaxed_in": "r²SCAN", "starting_structure": "a calculated one from the Alexandria database"}, "ground_state": {"method": "r²SCAN", "program": "our DFT code", "energy_above_hull_meV_per_atom": 34, "magnetic_order": "none"}, "run_times": {"this_property": ["Our DFT code, r²SCAN single point with Bader charges (16 atoms, 384 k-points): 27 s on 16 vCPUs (AMD EPYC)."]}}